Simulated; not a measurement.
{"formula": "LaMgSi2", "space_group": "I4_1/amd", "property": "Seebeck coefficient against doping and temperature", "of": {"carriers": "holes"}, "method": {"name": "Boltzmann equation at a constant relaxation time, on r²SCAN's bands with spin–orbit coupling", "program": "The DFT code and BoltzTraP2 26.3.1", "known_error": "In our tests on six undoped semimetals at 300 K, it had the wrong sign in four, and missed the measured coefficients by 9 to 177 μV/K. In later tests with the DFT code on ScAs and WSi₂, whose bands overlap by over 1 eV, it had the right signs, and missed their small coefficients by up to 7 μV/K. Our only test on a doped crystal whose bands overlap by over 0.1 eV in r²SCAN was Cu₃SbSe₄, which is really a semiconductor, and there it missed measured coefficients by up to 340 μV/K."}, "notes": ["Each mass is that of one parabolic band with as many holes and the same conductivity or Seebeck coefficient. Those are of the holes alone, and count the undoped crystal's own among them.", "The values without an axis are for grains of all orientations side by side.", "While one sign of carrier conducts, the coefficient depends on how the relaxation time changes with energy, and not on its length. The second set of values has scattering in proportion to the density of states, which in doped crystals missed measurements by more, nearly always falling short, and sometimes had the wrong sign. Among undoped semimetals it had the measured sign in CoSi, NbP, NbAs, TaAs and ScAs, but on r²SCAN's bands not in Fe₂VAl.", "Doping only moves the Fermi level in the static crystal's bands, which is crude at 10²¹ per cm³. Phonon drag and polarons are left out, and whether the crystal can be so doped or so heated isn't calculated."], "caution": "Some of these results are doubtful; see the notes after them.", "structure": {"origin_choice": 2, "cell": {"a": 4.331, "c": 36.938}, "sites": [["La", "8e", 0, 0.25, 0.2982], ["Mg", "8e", 0, 0.25, 0.125], ["Si", "8e", 0, 0.25, 0.7641], ["Si", "8e", 0, 0.25, 0.8271]], "relaxed_in": "r²SCAN", "starting_structure": "a calculated one from the Materials Project"}, "values": {"seebeck_coefficient_microvolt_per_K": null}, "ground_state": {"method": "r²SCAN", "program": "dft", "energy_above_hull_meV_per_atom": 0, "magnetic_order": "none"}, "notes_on_the_results": {"notes": ["The interpolation misses further points by about 12 meV, which is more than our check allows. So the figures are only a guide, and aren't counted as this crystal's values.", "The undoped crystal's own electrons and holes change the coefficient by 10 μV/K or more up to 10²¹ per cm³ at 300 K, up to 10²¹ at 600 K and up to 10²¹ at 900 K, and the second set's often at heavier doping and lower temperature too. Those values, of which some even have their sign reversed, hang on the overlap, and on giving electrons and holes the same relaxation time. r²SCAN can close a real gap.", "The bands have an overlap of 1.01 eV, against an overlap of 0.81 eV without spin–orbit coupling. A narrow gap or an overlap can change much with the method, and these results with it. r²SCAN puts empty f bands too low and filled ones too high, so these results would be unreliable if the narrow f bands of La lay near a band edge, which this calculation doesn't tell.", "Within 0.3 eV of their top, the valence bands have maxima at a point near k = (0.31, 0, 0) (4 valleys) and at a point near k = (0.24, 0.17, 1) (8 valleys, shared by 2 bands, 0.24 eV lower). Here k is in the reciprocal axes of the conventional cell. Valleys with a barrier of under 15 meV between them count as one.", "BoltzTraP2 interpolated the bands from 634 k-points that symmetry leaves distinct, and misses further points in and around the overlap by about 12 meV.", "If the real crystal has a gap, even HSE06 may leave it too narrow or closed, since the structure was relaxed without one, which can move the bonds that set it.", "The undoped values hang on the overlap, and the coefficient above all on the assumption that electrons and holes have the same relaxation time.", "No doping that was calculated gives the coefficient the carriers' own sign, so they have no power factor."]}, "run_times": {"this_property": ["r²SCAN+SOC single point with band energies, 4 runs (16 atoms, 200 k-points): from 28 s (bands at 21 k-points) to 2.5 min (bands at 255 k-points) on 16 vCPUs (AMD EPYC), summing to 6.5 min.", "BoltzTraP2, band interpolation and Boltzmann transport (16 atoms, 20 bands, 634 irreducible k-points): 11 s on 4 vCPUs (Intel Xeon).", "BoltzTraP2, band interpolation and search for valleys (16 atoms, 20 bands, 634 irreducible k-points): 8 s on 4 vCPUs (Intel Xeon).", "Together these used 1.8 vCPU-hours."]}}